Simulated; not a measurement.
{"material": "amorphous Zr₄₈Ta₄₂Hf₁₀ oxide", "nominal_atomic_percent": {"Hf": 3.12, "O": 68.85, "Ta": 13.08, "Zr": 14.95}, "how_its_cells_were_made": "The learned potential PET-MAD-S 1.6 cooled 6 melts of about 100 atoms (starting temperature 4100 to 4500 K) at 90 to 99 K/ps, with its pressure corrected to DFT's, to 45% of their starting temperature, and then to 300 K in a few ps. VASP, in r²SCAN+rVV10 without spin, then relaxed each glass's atoms and volume at 0 K. Springs kept the hot anions from pairing. So fast a quench leaves more disorder than a real glass has, and the composition may really crystallise or unmix.", "cell": "Number 2 of 6. One cell's values scatter about the glass's.", "atoms_in_the_cell": {"Hf": 3, "O": 66, "Ta": 12, "Zr": 15}, "structure": {"method": "A learned potential's quench, last relaxed in r²SCAN+rVV10 by our DFT code.", "cubic_cell_side_angstrom": 10.755, "positions_angstrom": {"Hf": [[2.23, 4.91, 2.03], [1.4, 6.28, 9.7], [8.28, 2.3, 0.97]], "O": [[5.23, 4.72, 3.13], [6.78, 1.83, 8.46], [3.02, 4.02, 3.85], [7.55, 8.17, 5.67], [1.15, 3.23, 7.28], [5.6, 1.02, 4.18], [10.15, 5.0, 9.47], [7.19, 3.33, 4.92], [9.17, 9.51, 7.25], [0.84, 8.66, 10.41], [5.89, 8.57, 10.7], [0.55, 8.63, 2.25], [8.98, 5.47, 2.96], [7.92, 1.35, 6.27], [3.14, 6.48, 3.14], [8.11, 5.7, 5.34], [7.04, 10.04, 9.02], [0.72, 3.95, 3.11], [0.94, 1.53, 4.31], [2.47, 9.75, 7.13], [1.09, 0.43, 1.38], [5.16, 3.3, 6.95], [7.16, 0.87, 2.0], [2.15, 3.08, 1.14], [4.07, 5.41, 0.84], [6.62, 5.93, 0.51], [8.16, 8.95, 1.57], [5.28, 9.08, 4.68], [2.21, 4.47, 9.21], [2.87, 10.29, 10.31], [9.25, 2.03, 2.87], [9.14, 7.88, 3.71], [8.31, 7.05, 8.25], [6.05, 5.99, 8.82], [3.08, 8.97, 2.36], [0.51, 9.5, 4.94], [0.96, 6.08, 0.95], [10.53, 4.39, 5.53], [5.16, 7.79, 7.23], [7.21, 3.65, 2.35], [4.85, 2.89, 0.52], [10.2, 2.69, 0.48], [6.66, 6.79, 3.16], [3.11, 7.23, 9.71], [7.37, 3.7, 10.58], [0.64, 6.53, 3.6], [4.03, 1.81, 8.91], [0.42, 0.55, 7.12], [9.36, 2.39, 8.44], [7.69, 4.55, 7.64], [5.67, 5.65, 5.38], [5.75, 9.63, 2.27], [3.61, 0.84, 2.09], [4.95, 10.49, 7.16], [2.75, 1.83, 6.11], [9.17, 7.07, 10.72], [10.16, 10.31, 9.32], [10.2, 7.28, 5.96], [0.47, 7.39, 8.33], [3.15, 7.39, 5.43], [2.97, 4.75, 6.17], [8.38, 10.28, 4.34], [8.22, 0.68, 10.54], [1.57, 1.59, 9.53], [3.03, 10.07, 4.66], [5.29, 0.39, 10.68]], "Ta": [[4.49, 10.57, 3.34], [3.91, 5.55, 4.67], [5.71, 4.36, 1.18], [6.94, 10.1, 0.6], [9.93, 5.91, 4.71], [6.97, 3.04, 6.86], [1.81, 9.54, 1.03], [1.59, 0.33, 5.71], [4.18, 8.97, 6.26], [7.1, 5.05, 3.78], [9.38, 8.97, 5.48], [5.52, 0.5, 8.79]], "Zr": [[7.11, 8.62, 3.55], [9.86, 7.24, 1.87], [9.7, 8.27, 9.07], [0.21, 3.21, 9.14], [8.65, 0.58, 8.28], [8.04, 5.46, 9.67], [1.36, 10.45, 8.84], [1.48, 3.4, 5.15], [3.15, 3.3, 7.72], [7.65, 1.41, 4.05], [4.99, 6.92, 10.25], [6.86, 6.62, 6.92], [0.41, 2.21, 2.21], [1.94, 8.12, 3.83], [3.3, 1.62, 0.19]]}}, "density": {"method": "The volume that VASP's r²SCAN+rVV10 gave after the learned potential's quench.", "known_error": "It was 4% from the measured density (root mean square) in 45 oxide glasses and dense films.", "g_per_cm3": 6.85}, "thermal_conductivity": {"method": "Calculated by the harmonic theory of Allen and Feldman, in r²SCAN+rVV10 without spin, by our plane-wave PAW DFT code. That relaxed the cell's atoms again at its volume, to 0.003 eV/Å, and found its force constants by perturbation theory, at 500 eV and Γ. They were interpolated to 4×4×4 wavevectors, with the long-ranged forces of the Born charges. A mode's diffusivity sums its couplings to the others by the heat flux, and we gave that sum's delta function a Gaussian's standard deviation of 1.2 meV, which is four spacings of the lower half of the modes. The modes have Bose–Einstein statistics, and the structure is frozen at every temperature. Anharmonicity, the long free paths of sound waves, any electrons' heat and a film's interfaces are left out.", "known_error": "It usually reads low, and it failed its check on films. For about 55 bulk oxide glasses at room temperature, it gave a median 0.8 of the measured value, and 0.65 to 1.1 for eight in ten. About a quarter of those were measured as diffusivities, which we multiplied by our own heat capacities. For 19 oxide and nitride films the median was 0.8 too, but that range was 0.5 to 1.6, and it predicted the changes between one laboratory's films no better than assuming none. In–Zn and In–Ga–Zn oxides read 0.45 to 0.75, and no oxide of Hf or Zr could be checked. Other temperatures are nearly unchecked, and the cold values can be much lower still, as Si₃N₄'s was at 100 K.", "at_300_k_w_per_m_k": 0.832, "along_x_y_and_z_at_300_k_w_per_m_k": [0.843, 0.831, 0.82], "by_temperature_w_per_m_k": {"100 K": 0.398, "150 K": 0.56, "200 K": 0.68, "250 K": 0.768, "300 K": 0.832, "400 K": 0.913, "500 K": 0.96, "600 K": 0.988}}, "dielectric_response": {"method": "Perturbation theory in r²SCAN+rVV10 by our DFT code, on a shifted 2×2×2 mesh, with the ions' part from the harmonic modes at Γ. One soft mode can dominate that part in a cell.", "known_error": "These weren't themselves checked against measurements. In 356 oxide cells both constants were a median 2% above those of a method in VASP, whose static constant erred by about 25% against measured oxides. That one was 1.6 to 1.8 times too high for five of nine films with much La or Zr, and only 0.4 to 0.6 of the four highest measured constants, those of Nb₂O₅, SrTa₂O₆, LaLuO₃ and a bismuth borate.", "electronic_dielectric_constant": 4.53, "static_dielectric_constant": 21.2, "mean_born_charges_e": {"Hf": 5.05, "O": -2.52, "Ta": 5.89, "Zr": 5.35}}, "run_times": ["r²SCAN+rVV10 relaxation, perturbation theory with a field and Allen–Feldman sums in our DFT code (96 atoms): 866 s on 16 vCPUs (AMD EPYC)."]}